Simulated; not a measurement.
{"formula": "Ca2Ta2O7", "space_group": "C2", "property": "the electronic and static permittivities, Born charges and optical vibrations at Γ", "method": {"name": "the dielectric response, starting from the crystal as relaxed in RPBE", "program": "our DFT code", "run_in": "RPBE", "as_run": ["Our DFT code calculated the response to a field and the vibrations at Γ by perturbation theory in RPBE, for the relaxed crystal."], "by_quantity": ["birefringence: RPBE, of the electrons alone, at long wavelengths; in size", "refractive index: RPBE, of the electrons alone, at long wavelengths"], "in_general": "Perturbation theory gives the electronic permittivity and, except in most magnets, the Born charges. Where it can't take the ground state's functional, another stands in. Harmonic vibrations give the ions' part. Against measurements, r²SCAN's electronic permittivity was typically 5% off (HSE06's 2%), at worst 31% high or 66% low, and the top frequency 3%. Across 120 crystals, r²SCAN's static permittivity was typically 4% off below 20, and 21% above. Our DFT code gives the electrons' response and force constants. A repeat uses VASP. Our own scripts take slopes where runs give only forces or Berry phases, impose symmetry and sum rules, find the modes, and apply Gonze and Lee's formulas."}, "notes": ["Our DFT code calculated the response to a field and the vibrations at Γ by perturbation theory in RPBE, for the relaxed crystal."], "caution": "Some of these results are doubtful; see the notes after them.", "structure": {"cell": {"a": 12.936, "b": 7.515, "c": 43.35, "beta": 95.69}, "sites": [["Ca", "2a", 0, -0.007, 0], ["Ca", "2b", 0, 0, 0.5], ["Ca", "4c", 0.0312, 0.2998, 0.3573], ["Ca", "4c", 0.0697, 0.7898, 0.9274], ["Ca", "4c", 0.0746, 0.0397, 0.7149], ["Ca", "4c", 0.0847, 0.7514, 0.5746], ["Ca", "4c", 0.0976, 0.258, 0.5697], ["Ca", "4c", 0.1297, 0.5505, 0.854], ["Ca", "4c", 0.1178, 0.2742, 0.1386], ["Ca", "4c", 0.1346, 0.7656, 0.1371], ["Ca", "4c", 0.1624, 0.491, 0.4317], ["Ca", "4c", 0.1704, 0.766, 0.286], ["Ca", "4c", 0.1818, 0.2656, 0.7878], ["Ca", "4c", 0.1946, 0.2609, 0.2928], ["Ca", "4c", 0.2492, 0.2347, 0.0017], ["Ta", "2a", 0, 0.5359, 0], ["Ta", "2b", 0, 0.5072, 0.5], ["Ta", "4c", 0.0383, 0.7773, 0.3548], ["Ta", "4c", 0.0617, 0.2623, 0.931], ["Ta", "4c", 0.06, 0.5287, 0.2103], ["Ta", "4c", 0.0659, 0.0294, 0.219], ["Ta", "4c", 0.0705, 0.5006, 0.7162], ["Ta", "4c", 0.1155, 0.0187, 0.8556], ["Ta", "4c", 0.1329, 0.0288, 0.428], ["Ta", "4c", 0.187, 0.7791, 0.7838], ["Ta", "4c", 0.1879, 0.0095, 0.0701], ["Ta", "4c", 0.1897, 0.5095, 0.0718], ["Ta", "4c", 0.212, 0.0218, 0.6421], ["Ta", "4c", 0.2102, 0.5228, 0.6411], ["Ta", "4c", 0.2479, 0.763, 0.4979], ["O", "4c", 0.0038, 0.7103, 0.3115], ["O", "4c", 0.0042, 0.5106, 0.4536], ["O", "4c", 0.0081, 0.0061, 0.4494], ["O", "4c", 0.0128, 0.3148, 0.3054], ["O", "4c", 0.0135, 0.0312, 0.171], ["O", "4c", 0.0207, 0.2805, 0.2163], ["O", "4c", 0.0358, 0.0557, 0.062], ["O", "4c", 0.0416, 0.5577, 0.2581], ["O", "4c", 0.0557, 0.4157, 0.0845], ["O", "4c", 0.0562, 0.1769, 0.8861], ["O", "4c", 0.059, 0.8006, 0.8758], ["O", "4c", 0.0618, 0.974, 0.6491], ["O", "4c", 0.0614, 0.3192, 0.9752], ["O", "4c", 0.0611, 0.5175, 0.1657], ["O", "4c", 0.0655, 0.7175, 0.9775], ["O", "4c", 0.065, 0.6033, 0.6289], ["O", "4c", 0.0705, 0.2352, 0.4071], ["O", "4c", 0.0722, 0.835, 0.4006], ["O", "4c", 0.0823, 0.9749, 0.7739], ["O", "4c", 0.092, 0.5819, 0.7962], ["O", "4c", 0.0983, 0.0296, 0.2637], ["O", "4c", 0.1028, 0.307, 0.5082], ["O", "4c", 0.103, 0.708, 0.505], ["O", "4c", 0.1137, 0.7801, 0.2132], ["O", "4c", 0.1345, 0.515, 0.0267], ["O", "4c", 0.1408, 0.7542, 0.0789], ["O", "4c", 0.1403, 0.576, 0.362], ["O", "4c", 0.1483, 0.9358, 0.3428], ["O", "4c", 0.1597, 0.449, 0.923], ["O", "4c", 0.1599, 0.2731, 0.6355], ["O", "4c", 0.1565, 0.3171, 0.7364], ["O", "4c", 0.1613, 0.7136, 0.7391], ["O", "4c", 0.1749, 0.0821, 0.9421], ["O", "4c", 0.1807, 0.5228, 0.6857], ["O", "4c", 0.184, 0.9738, 0.0242], ["O", "4c", 0.1863, 0.2338, 0.8396], ["O", "4c", 0.1872, 0.9884, 0.5963], ["O", "4c", 0.1908, 0.8415, 0.8295], ["O", "4c", 0.1947, 0.0405, 0.1166], ["O", "4c", 0.2027, 0.1013, 0.2071], ["O", "4c", 0.2084, 0.4618, 0.2228], ["O", "4c", 0.2097, 0.1996, 0.4572], ["O", "4c", 0.2121, 0.8156, 0.4535], ["O", "4c", 0.2275, 0.007, 0.5138], ["O", "4c", 0.2335, 0.0394, 0.6891], ["O", "4c", 0.2351, 0.2688, 0.3513], ["O", "4c", 0.2345, 0.5318, 0.5965], ["O", "4c", 0.236, 0.2567, 0.0632], ["O", "4c", 0.2428, 0.4917, 0.1154]], "relaxed_in": "RPBE", "starting_structure": "a measured one from the Crystallography Open Database"}, "values": {"electronic_permittivity": 4.57, "static_permittivity": null, "refractive_index": 2.139, "birefringence": 0.02, "lowest_optical_vibration_at_Γ_in_cm⁻¹": -26, "highest_vibration_at_Γ_without_the_longitudinal_shift_in_cm⁻¹": 874, "highest_vibration_at_Γ_with_the_longitudinal_shift_in_cm⁻¹": 875}, "notes_on_the_results": {"notes": ["Electronic permittivity ε∞, with the ions held: 4.59 along b, and from 4.52 to 4.61 in the plane of a and c, with a mean of 4.57. Well below the gap and above the vibrations, the mean gives a refractive index of 2.139, and the birefringence is 0.020.", "Born charges in e, as means over directions, with their range over an element's sites: Ca +2.54 to +2.67, Ta +6.47 to +7.50, O −3.06 to −2.38.", "The static permittivity is too unsure to count as a result. A polar vibration, at 26i cm⁻¹, is too near zero to tell whether the crystal would distort, since for such a vibration a real frequency under 60 cm⁻¹ can't be told from an imaginary one. From the electrons and the real vibrations alone, the static permittivity would be 106 along b, and from 63.3 to 85.2 in the plane of a and c, with a mean of 84.7.", "Optical vibrations at Γ, without the longitudinal shift, run from 26i to 874 cm⁻¹, and number 459. The lowest one's kinetic energy is 83% Ca and 11% Ta, and the highest one's 100% O. With the field that a long polar wave brings, the highest frequency in any direction is 875 cm⁻¹.", "By site, the lowest vibration's kinetic energy is 80% Ca2."], "on_the_method": {"caveats": ["The static permittivity is too unsure to count as a result. A polar vibration, at 26i cm⁻¹, is too near zero to tell whether the crystal would distort, since for such a vibration a real frequency under 60 cm⁻¹ can't be told from an imaginary one."]}}, "run_times": {"this_calculation": ["Our DFT code, RPBE DFPT Γ-point phonons, permittivity and Born charges with their ground state (154 atoms, 9 k-points, further k-points of its own for the field's response): 9.8 h on 16 vCPUs (Intel Xeon)."]}}